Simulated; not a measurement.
{"formula": "SrAg2Ga2", "space_group": "I4/mmm", "property": "orbital make-up of the electronic states", "method": {"name": "r²SCAN, with Löwdin's projections of the states", "program": "our DFT code", "known_error": "In our tests on 61 crystals, our DFT code and VASP agreed within 0.05 eV on a centre and 1 point on a share nine times in ten, but another choice of orbitals often changes a share by 10 to 60% of itself, and typically moves a centre by 0.1 eV, or by 0.3 for an early metal's d and 0.7 for a metal's p."}, "notes": ["Our DFT code projects the states on free atoms' orbitals, made orthogonal by Löwdin's method, and our own script averages over energy, so counts and shares are approximate.", "A shell's centre is the mean energy of the middle 80% of its filled states, over all its element's atoms, and its marks are the means around their 10% and 90% points. Its count includes its share of the bonds, so a formally empty shell has one too.", "Energies are from the Fermi level, and states are counted down to −12 eV, or −17 for Ga 4s and Ga 4p. A shell may have gaps between its marks, so its centre is a mean and needn't be a level. Weight in a distant band can pull a mark far out, and the centre too.", "Densities of states are of both spins, and are converged to about 5%, except beside narrow peaks and in dips. Those at the Fermi level are averaged over about 0.1 eV, so beside a steep edge they take in its tail.", "The rest of the states lies in shells that aren't named, such as most elements' outer s, or in no orbital, as between the atoms. Most metals' empty p shells aren't projected on, so their neighbours' counts and shares take in part of that weight.", "The empty d shell of Sr is projected on for the shares, and not for the counts.", "The d shell of Sr is wide enough to take in part of the neighbours' states, so its weight at the Fermi level can be too high.", "The remaining notes are on the crystal's structure and ground state.", "Another structure of this formula, one from OQMD in space group I4/mmm too but with its atoms arranged differently, lies 73 meV per atom below the crystal."], "structure": {"cell": {"a": 4.44, "c": 11.263}, "sites": [["Sr", "2a", 0, 0, 0], ["Ag", "4e", 0, 0, 0.3764], ["Ga", "4d", 0, 0.5, 0.25]], "relaxed_in": "r²SCAN", "starting_structure": "a calculated one from the Open Quantum Materials Database"}, "values": {"filled_shells": {"Ag 4d": {"electrons_per_atom": 9.8, "centre_eV": -5.26, "lower_mark_eV": -6.0, "upper_mark_eV": -4.3}, "Ga 4s": {"electrons_per_atom": 1.4, "centre_eV": -6.02, "lower_mark_eV": -8.7, "upper_mark_eV": -1.6}, "Ga 4p": {"electrons_per_atom": 2.4, "centre_eV": -2.65, "lower_mark_eV": -6.7, "upper_mark_eV": -0.3}}, "states_at_the_fermi_level_per_eV_per_atom": 0.46, "mean_states_per_eV_per_atom_in_ranges_from_the_fermi_level": {"−1.5 to 0 eV": 0.44, "−0.3 to 0 eV": 0.46, "0 to 0.3 eV": 0.43, "0 to 1.5 eV": 0.39}, "shares_at_the_fermi_level_percent": {"Ga 4p": 49, "Sr 4d": 25, "Ag 4d": 6, "Ga 4s": 6, "the rest": 14}, "states_at_the_fermi_level_per_eV_per_atom_of_its_element": {"Sr 4d": 0.57, "Ag 4d": 0.072, "Ga 4s": 0.067, "Ga 4p": 0.57}}, "ground_state": {"method": "r²SCAN", "program": "our DFT code", "energy_above_hull_meV_per_atom": 96, "magnetic_order": "none"}, "notes_on_the_results": {"notes": ["Within 1.5 eV of the Fermi level the density of states, per eV and atom and averaged over about 0.1 eV, is highest (0.50) at −0.65 eV. Within 1.5 eV of the Fermi level it is lowest (0.34) at +1.15 eV."]}, "run_times": {"this_property": ["Our DFT code, r²SCAN single point with density of states, 2 runs (5 atoms, 9×9×9 k-mesh, 16×16×16 k-mesh for the density of states): 47 to 68 s each on 4 vCPUs (Intel Xeon).", "Of these, the runs added for the analysis of the shells (methods run: r²SCAN) used 3.1 vCPU-minutes.", "Of these, the runs added for the analysis of the Fermi level (methods run: r²SCAN) used 4.5 vCPU-minutes.", "A calculation may also rest on runs that weren't added for it."]}}